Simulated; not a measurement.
{"formula": "YGa2", "space_group": "P6/mmm", "property": "shifts of the vibrations at Γ with pressure", "method": {"name": "harmonic modes at Γ, from force constants by perturbation theory in r²SCAN, in cells with 2% less and more volume, with the shape and atoms relaxed", "program": "The DFT code, with our own scripts for the modes and their slopes", "known_error": "In our only test on a metal, Sb, the slope was nearly twice the measured one, while in 14 insulators without moments, half of 62 measured slopes, all under 10 cm⁻¹ per GPa, were met within 0.4."}, "notes": ["A Grüneisen parameter is −d ln ν/d ln V, and a slope is that times the frequency over the bulk modulus, both at zero pressure and 0 K.", "In our tests, two codes' Grüneisen parameters differed by up to 0.15 for lines above 170 cm⁻¹, and mostly by up to 0.4 for those from 90 to 150, and none under 90 was compared. For a line near 90 cm⁻¹ that pressure softens fast, they were −5.9 and −4.4.", "In our tests on 20 non-magnetic metals in r²SCAN, 1.5 times the k-points along each axis changed the highest line's Grüneisen parameter by 3% or less in 18, and by 10 and 14% in the other two.", "The k-points can move a metal's low modes far: in our tests a denser mesh raised one by half in one metal, and made a large imaginary one real in another."], "caution": "Some of these results are doubtful; see the notes after them.", "structure": {"cell": {"a": 4.176, "c": 4.135}, "sites": [["Y", "1a", 0, 0, 0], ["Ga", "2d", "1/3", "2/3", 0.5]], "relaxed_in": "r²SCAN", "starting_structure": "a measured one from the Crystallography Open Database"}, "values": {"highest_mode_slope_cm-1_per_GPa": 4.1, "highest_mode_gruneisen_parameter": 1.17, "least_gruneisen_parameter_of_modes_from_50_cm-1": 1.17, "modes": [{"frequency_cm-1": 51, "symmetry": "B1g", "allowed_in": "neither Raman nor infrared", "gruneisen_parameter": 3.1, "slope_cm-1_per_GPa": 2.0, "kinetic_energy_and_motion": "Ga 100%"}, {"frequency_cm-1": 149, "symmetry": "A2u", "allowed_in": "infrared", "gruneisen_parameter": 1.8, "slope_cm-1_per_GPa": 3.4, "kinetic_energy_and_motion": "Y 61%, Ga 39%"}, {"frequency_cm-1": 150, "symmetry": "E1u", "allowed_in": "infrared", "gruneisen_parameter": 1.9, "slope_cm-1_per_GPa": 3.6, "kinetic_energy_and_motion": "Y 61%, Ga 39%"}, {"frequency_cm-1": 275, "symmetry": "E2g", "allowed_in": "Raman", "gruneisen_parameter": 1.17, "slope_cm-1_per_GPa": 4.1, "kinetic_energy_and_motion": "Ga 100%"}], "bulk_modulus_GPa": 79, "percent_change_of_axes_for_1_percent_of_volume": {"a": 0.26, "c": 0.49}}, "ground_state": {"method": "r²SCAN", "program": "dft", "energy_above_hull_meV_per_atom": 0, "magnetic_order": "none"}, "notes_on_the_results": {"notes": ["If it's really a metal, free electrons largely hide the infrared lines.", "A separate calculation of its harmonic spectrum, by frozen waves, found no imaginary mode at its own wavevectors.", "The remaining notes are on the crystal's structure and ground state.", "Learned potentials relaxed some other structures of this formula and put them higher, and DFT didn't calculate them, so one may still be lower."]}, "run_times": {"this_property": ["r²SCAN relaxation in a fixed cell, 5 runs (3 atoms, 16×16×16 k-mesh, 1 step): 4 to 6 s each on 16 vCPUs (Intel Xeon), summing to 27 s.", "r²SCAN DFPT Γ-point phonons with their ground state, 3 runs (3 atoms, 16×16×16 k-mesh): 66 s to 2.6 min each on 16 vCPUs, summing to 5.7 min.", "Together these used 98 vCPU-minutes."]}}